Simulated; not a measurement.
{"formula": "Cu3Al", "space_group": "Pnma", "property": "Bader charges", "method": {"name": "r²SCAN, with Bader's analysis of the density", "program": "our DFT code", "known_error": "In our tests on over 100 crystals, our DFT code's and VASP's mean charges of an element differed by 0.01 e in the median, and by about 0.3 e at most, in perchlorates, where our DFT code's match a calculation with all the electrons."}, "notes": ["Sites are numbered by element in the order of the structure's list, and are given only where an element's atoms differ by 0.05 e or more.", "A Bader charge is not an oxidation state: in a salt it's usually smaller, and in an alloy it also counts how the atoms share the space.", "Our own script averages the atoms' charges, and gives any maximum of the density on a bond between two like atoms of a non-metal or metalloid to those atoms.", "Electrons between the atoms, as in an electride, count as an atom's unless the density has a maximum there."], "values": {"mean_charges_e": {"Cu": -0.49, "Al": 1.48}, "charges_of_unlike_sites_e": {"Cu1": -0.67, "Cu2": -0.4}, "mean_basin_volumes_Å3": {"Cu": 13.6, "Al": 7.7}}, "structure": {"cell": {"a": 4.583, "b": 8.305, "c": 5.108}, "sites": [["Cu", "4c", 0.0727, 0.25, 0.1131], ["Cu", "8d", 0.2488, 0.0001, 0.8648], ["Al", "4c", 0.0674, 0.25, 0.604]], "relaxed_in": "r²SCAN", "starting_structure": "a calculated one from the Alexandria database"}, "ground_state": {"method": "r²SCAN", "program": "our DFT code", "energy_above_hull_meV_per_atom": 43, "magnetic_order": "none"}, "notes_on_the_results": {"notes": ["The remaining notes are on the crystal's structure and ground state.", "The crystal lies 43 meV per atom above another structure of this formula, one from the Materials Project in space group Pmmn."]}, "run_times": {"this_property": ["Our DFT code, r²SCAN single point with Bader charges (16 atoms, 450 k-points): 22 s on 16 vCPUs (AMD EPYC)."]}}